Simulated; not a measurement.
{"property": "segregation of a dopant, solute or vacancy to a planar fault", "host": "Pt", "host_structure": "fcc", "fault": "coherent twin boundary on (1 1 1)", "guest": "Ge on a site of Pt", "series": ["Guests on sites of Pt at the coherent twin boundary on (1 1 1) in fcc Pt"], "definition": "A segregation energy is that of the cell with the guest at a site, less that with it at the reference, 9.1 Å from the fault's middle. A negative one means that the fault binds the guest.", "method": "r²SCAN, with plane waves and PAW, in a fixed periodic cell of 192 sites, in which the faults lie 18 Å apart and the guest 9.7 Å from its images. The learned potential PET-MAD, which knows no charge, relaxed 15 starts, with the guest or its neighbours pushed off each site. r²SCAN relaxed every atom, from each ideal site, keeping each start's symmetry. The plane waves faded out smoothly about a cutoff of 570 eV, with Gaussian smearing of 0.2 eV, and energies are taken to zero width. It was relaxed on 4×4×1 k-points, and its energy is on 7×7×2. The DFT code's search for lower electronic states ran on each final structure, on the coarser mesh, and included magnetic ones. PBEsol and RPBE repeated the main sites as single points on r²SCAN's structures, at 330 and 330 eV. The structures were scaled by 0.994 for PBEsol and 1.013 for RPBE, which brings the pure host to that functional's own volume. There is no spin–orbit coupling, and no vibration or temperature. Neighbours are listed out to 3.40 Å, or to 1.22 times the nearest one's distance if that is more.", "known_errors": "No segregation energy has been checked directly. The changes that they imply in an intrinsic fault's energy missed their check against four measured alloys of Cu and Ag, with 5 to 10% of solute: all fell, as measured, but the median error was 75% (8 mJ/m²), and the three of Cu fell too far. Wider or longer cells, or denser k-meshes, moved the energies of ten substitutional solutes in nonmagnetic elemental metals by 0.005 eV (5%) on average, and at most by 0.02. Larger cells weren't tried in compounds. A search with three times the starts and no symmetry changed one of 13 cases drawn at random, none of them an interstitial, by over 0.01 eV. That was Ni in TiN, by 0.06, which can leave its site in several directions. A metal's expansion is an estimate, corrected by the finer mesh's stress and a guessed stiffness, and can differ by 0.05 Å from its relaxed structure's.", "segregation_energy_on_the_site_nearest_the_fault's_middle_eV": {"r2SCAN": -0.021, "PBEsol": -0.032, "RPBE": -0.031}, "agreement": "The methods agree on the sign. They span 0.011, or 39% of their mean size.", "sites": [{"height_ang": 0.0, "segregation_energy_eV": {"r2SCAN": -0.021, "PBEsol": -0.032, "RPBE": -0.031}, "r2SCAN": {"without_the_guest": {"stacking": "hexagonal", "neighbours_ang": "6 Pt at 2.787, 6 Pt at 2.808", "bader_charge_e": -0.01}, "neighbours_ang": "12 Pt at 2.762", "move_off_the_site_ang": 0.0, "bader_charge_e": 0.81, "segregation_on_the_coarser_mesh_eV": -0.012}}, {"height_ang": -2.3, "segregation_energy_eV": {"r2SCAN": -0.009, "PBEsol": -0.023, "RPBE": -0.02}, "r2SCAN": {"without_the_guest": {"stacking": "cubic", "neighbours_ang": "9 Pt at 2.786, 3 Pt at 2.808", "bader_charge_e": 0.0}, "neighbours_ang": "3 Pt at 2.749, 6 Pt at 2.761, 3 Pt at 2.784", "move_off_the_site_ang": 0.05, "bader_charge_e": 0.82, "segregation_on_the_coarser_mesh_eV": 0.0}}, {"height_ang": -4.57, "segregation_energy_eV": {"r2SCAN": -0.002}, "r2SCAN": {"without_the_guest": {"stacking": "cubic", "neighbours_ang": "12 Pt at 2.786", "bader_charge_e": 0.0}, "neighbours_ang": "3 Pt at 2.738, 3 Pt at 2.757, 6 Pt at 2.762", "move_off_the_site_ang": 0.01, "bader_charge_e": 0.84, "segregation_on_the_coarser_mesh_eV": -0.007}}, {"height_ang": -6.85, "segregation_energy_eV": {"r2SCAN": 0.001}, "r2SCAN": {"without_the_guest": {"stacking": "cubic", "neighbours_ang": "12 Pt at 2.787", "bader_charge_e": 0.0}, "neighbours_ang": "6 Pt at 2.749, 6 Pt at 2.762", "move_off_the_site_ang": 0.0, "bader_charge_e": 0.83, "segregation_on_the_coarser_mesh_eV": 0.001}}, {"height_ang": -9.12, "role": "the reference", "stands_at_eV": 0.0, "r2SCAN": {"without_the_guest": {"stacking": "cubic", "neighbours_ang": "12 Pt at 2.787", "bader_charge_e": 0.0}, "neighbours_ang": "6 Pt at 2.750, 6 Pt at 2.762", "move_off_the_site_ang": 0.0, "bader_charge_e": 0.83}}], "change_in_the_fault's_energy_for_each_percent_of_those_sites_mJ_per_m2": {"about": "It's an estimate for dilute guests spread at random, with no segregation. One part sums the energies on the 5 atomic planes of Pt nearest the fault, and is uncertain by about 0.6, from the reference alone. The other is from the fault's own stress, as each per cent changes the lattice by −0.016%, taken as alike along all axes.", "r2SCAN": -1.4, "its_parts": {"from_the_sites": -1.1, "from_the_lattice": -0.3}}, "relaxation_volume_at_the_reference_from_the_cell's_pressure_r2SCAN_ang3": -0.7, "clean_fault_r2SCAN": {"energy_mJ_per_m2": 163, "expansion_along_the_normal_ang": 0.04, "volume_for_each_site_ang3": 15.34}, "perfect_crystal_r2SCAN": {"space_group": "Fm-3m (225)", "unstrained_cell_to_which_the_indices_refer": {"a_ang": 3.942, "b_ang": 3.942, "c_ang": 3.942, "alpha": 90.0, "beta": 90.0, "gamma": 90.0}, "bulk_modulus_at_fixed_shape_and_sites_GPa": 271}, "structures_r2SCAN": {"about": "The atoms are those nearest the guest, in Å from it, with z along the fault's normal.", "cell_ang": [[8.361, -4.827, 0.0], [0.0, 9.655, 0.0], [0.0, 0.0, 36.49]], "at_a_height_of_0.0_ang": ["Ge 0.000 0.000 0.000", "Pt 1.369 2.398 0.000", "Pt 2.761 -0.013 0.000", "Pt -1.392 -2.385 0.000", "Pt 1.392 -2.385 0.000", "Pt -2.761 -0.013 0.000", "Pt -1.369 2.398 0.000", "Pt -1.380 0.797 -2.257", "Pt -1.380 0.797 2.257", "Pt 0.000 -1.594 -2.257", "Pt 0.000 -1.594 2.257", "Pt 1.380 0.797 -2.257", "Pt 1.380 0.797 2.257", "Pt -2.808 -1.621 -2.300", "Pt -2.808 -1.621 2.300", "Pt 2.808 -1.621 -2.300", "Pt 2.808 -1.621 2.300", "Pt 0.000 3.243 -2.300", "Pt 0.000 3.243 2.300", "Pt 4.163 2.404 0.000", "Pt 0.000 -4.807 0.000", "Pt -4.163 2.404 0.000", "Pt -1.393 -0.804 -4.545", "Pt -1.393 -0.804 4.545", "Pt 0.000 1.609 -4.545", "Pt 0.000 1.609 4.545", "Pt 1.393 -0.804 -4.545", "Pt 1.393 -0.804 4.545", "Pt 4.169 0.793 -2.301", "Pt 4.169 0.793 2.301"], "at_the_reference": ["Ge 0.000 0.000 0.000", "Pt 1.378 0.795 -2.243", "Pt -1.378 -0.795 2.243", "Pt 1.378 -0.795 2.243", "Pt 0.000 -1.591 -2.243", "Pt 0.000 1.591 2.243", "Pt -1.378 0.795 -2.243", "Pt 1.381 2.392 0.000", "Pt 2.762 0.000 0.000", "Pt -1.381 -2.392 0.000", "Pt 1.381 -2.392 0.000", "Pt -2.762 0.000 0.000", "Pt -1.381 2.392 0.000", "Pt 2.807 1.621 2.277", "Pt -2.807 -1.621 -2.277", "Pt 0.000 -3.241 2.277", "Pt 2.807 -1.621 -2.277", "Pt -2.807 1.621 2.277", "Pt 0.000 3.241 -2.277", "Pt 1.395 0.805 4.529", "Pt -1.395 -0.805 -4.529", "Pt 0.000 -1.610 4.529", "Pt 1.395 -0.805 -4.529", "Pt -1.395 0.805 4.529", "Pt 0.000 1.610 -4.529", "Pt -4.167 -0.791 2.272", "Pt 2.769 3.213 -2.272", "Pt -2.769 -3.213 2.272", "Pt 4.167 0.791 -2.272", "Pt -1.398 -4.004 -2.272"]}, "run_times": ["r²SCAN relaxation of the perfect crystal, in the DFT code (1 atoms): 16 s on 8 vCPUs (AMD EPYC).", "r²SCAN relaxation of a fault, with single points of it and of the perfect crystal, in the DFT code, in which at least one calculation stopped for want of memory (16 atoms): 1,510 s on 16 vCPUs (Intel Xeon).", "a search of a guest's sites and forms on the learned potential PET-MAD (192 atoms): 79 s on 16 vCPUs (Intel Xeon).", "r²SCAN runs of the wide cell without a guest, in the DFT code (192 atoms): 79 s on 16 vCPUs (AMD EPYC).", "r²SCAN runs of the wide cell without a guest, in the DFT code (192 atoms): 38 s on one H100.", "r²SCAN relaxation and single point of a guest at one site, in the DFT code, 5 runs (192 atoms): 89 to 101 s each on one H100.", "PBEsol search for the perfect crystal's volume, in the DFT code (1 atoms): 5 s on 8 vCPUs (AMD EPYC).", "PBEsol single points on r²SCAN's structures, in the DFT code, 3 runs (192 atoms): 831 to 974 s each on 16 vCPUs (AMD EPYC 9755, Intel Xeon).", "RPBE search for the perfect crystal's volume, in the DFT code (1 atoms): 5 s on 8 vCPUs (AMD EPYC).", "RPBE single points on r²SCAN's structures, in the DFT code, 3 runs (192 atoms): 796 to 1,205 s each on 16 vCPUs (AMD EPYC 9755, Intel Xeon 6975P-C)."]}